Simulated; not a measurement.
{"formula": "Mg3Te2Se", "space_group": "Cc", "property": "piezoelectric response", "method": {"name": "r²SCAN+rVV10, from the Berry phases and stresses of strained cells, the Born charges and the vibrations at Γ, at 0 K, with the response to a field in r²SCAN", "program": "dft", "known_error": "In our tests of r²SCAN on three crystals like wurtzite, d₃₃ was 2 to 20% from the measured one, and a soft crystal's coefficients, or those whose electrons' and atoms' parts largely cancel, can be much further off."}, "notes": ["The coefficients are the independent ones of one domain, in Voigt's notation, with x along a and y in the plane of a and b. e is for a held strain, and d for a free crystal.", "The values leave out spin–orbit coupling.", "The remaining notes are on the crystal's structure and ground state.", "The gap in r²SCAN+rVV10 is typically 20 to 30% too narrow, by our tests.", "With spin–orbit coupling a gap in r²SCAN+rVV10 is usually too narrow, so it needn't be nearer the real one than the gap without."], "values": {"largest_longitudinal_e_C_per_m2": 0.21, "largest_longitudinal_d_pC_per_N": 5.0, "largest_shear_d_pC_per_N": 8.7, "size_of_hydrostatic_d_pC_per_N": 0.1, "largest_longitudinal_g_mV_m_per_N": 76.9, "largest_thickness_coupling_k2_percent": 1.0, "largest_shear_thickness_coupling_k2_percent": 2.4, "largest_clamped_film_e31f_C_per_m2": 0.19, "largest_harvesting_figure_GPa": 0.6, "e_C_per_m2": {"e11": 0.14, "e12": -0.15, "e13": -0.01, "e15": 0.1, "e24": 0.11, "e26": -0.15, "e31": 0.1, "e32": 0.1, "e33": -0.21, "e35": 0.0}, "d_pC_per_N": {"d11": 3.5, "d12": -3.5, "d13": -0.1, "d15": 4.8, "d24": 5.3, "d26": -6.9, "d31": 2.4, "d32": 2.5, "d33": -4.9, "d35": -0.1}, "elastic_constants_GPa": {"C11": 66.2, "C12": 32.8, "C13": 28.2, "C22": 66.0, "C23": 28.5, "C33": 70.0, "C44": 12.5, "C55": 12.4, "C66": 16.7, "C15": 6.1, "C25": -5.9, "C35": 0.0, "C46": -6.0}}, "structure": {"cell": {"a": 7.672, "b": 13.301, "c": 7.658, "beta": 109.33}, "sites": [["Mg", "4a", 0, 0.0735, 0], ["Mg", "4a", 0.0055, 0.239, 0.5225], ["Mg", "4a", 0.0302, 0.416, 0.023], ["Te", "4a", 0.3851, 0.0843, 0.1393], ["Te", "4a", 0.3874, 0.254, 0.6392], ["Se", "4a", 0.3868, 0.4202, 0.1406]], "relaxed_in": "r²SCAN+rVV10", "starting_structure": "a calculated one from the Alexandria database"}, "ground_state": {"method": "r²SCAN+rVV10", "program": "dft", "energy_above_hull_meV_per_atom": 18, "magnetic_order": "none"}, "notes_on_the_results": {"notes": ["The longitudinal e is largest in size along (x, y, z) = (−0.47, 0.82, 0.34), at +0.21 C/m². Of that, −0.49 comes from the electrons with the atoms held, and +0.70 from the atoms' shifts.", "A plate's most nearly longitudinal thickness vibration has a coupling k² of up to 1.0%, with the plate's normal along (x, y, z) = (−0.47, 0.82, 0.34). Along it, the static permittivity with the cell held is 7.1, and the stiffness against stretching is 70 GPa. A shear thickness vibration's k² is up to 2.4%, with the normal along b. Its motion is along (x, y, z) = (0.82, 0.00, −0.58), with an e of 0.18 C/m² in size and a stiffness at zero field of 20.9 GPa. The static permittivity along that normal is 7.1.", "In a film that its substrate holds in the plane, the transverse coefficient e₃₁,f, which is the charge on its faces for a stretch in the plane, is up to 0.19 C/m² in size, with the film's normal along (x, y, z) = (−0.46, 0.82, 0.34). With that normal, e₃₁,f is −0.19 C/m² for a stretch along (x, y, z) = (−0.31, −0.51, 0.80), against −0.18 for one across that. Of the −0.19, +0.44 comes from the electrons with the atoms held, and −0.63 from the atoms' shifts. The harvesting figure e₃₁,f²/ε is up to 0.6 GPa, with the normal along (x, y, z) = (−0.46, 0.82, 0.34), where the film's relative permittivity is 7.2.", "In size, the largest longitudinal d is 5.0 pC/N, along (x, y, z) = (−0.47, 0.82, 0.34). The largest voltage coefficient g of a plate with electrodes on its faces, which is d over the free crystal's permittivity, both along its normal, is 76.9 mV m/N, along (x, y, z) = (−0.47, 0.82, 0.34). The largest shear coefficient of any cut is 8.7 pC/N in size, with the field along b, and the shear in a plane that contains the field. The hydrostatic coefficient, which is the polarisation that an equal pressure on all sides gives, is 0.1 pC/N in size."]}, "run_times": {"this_property": ["r²SCAN+rVV10 finite-difference Γ-point phonons with their ground state (12 atoms, 36 k-points): 3.1 min on 16 vCPUs (Intel Xeon).", "r²SCAN DFPT permittivity and Born charges with their ground state (12 atoms, 36 k-points, 36-point k-mesh for the density and further k-points of its own for the field's response): 5.5 min on 4 vCPUs (Intel Xeon Platinum 8488C).", "r²SCAN+rVV10 single point with Berry-phase polarisation, 5 runs (12 atoms, 4×4×4 k-mesh): 57 to 79 s each on 4 vCPUs (AMD EPYC), summing to 6.0 min.", "r²SCAN+rVV10 single point with Berry-phase polarisation, 4 runs (12 atoms, 4×4×4 k-mesh): 38 to 51 s each on 16 vCPUs (AMD EPYC), summing to 3.0 min.", "Together these used 2.4 vCPU-hours."]}}